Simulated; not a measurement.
{"formula": "VIrGe", "space_group": "F-43m", "property": "surface energy and band edges", "of": {"face": "(1 0 0)", "termination": "half a plane of Ir, with VGe at 1.45 Å beneath it as cut"}, "method": {"name": "r²SCAN on a slab, with HSE06 for the band edges that are marked so", "program": "dft", "known_error": "In our tests on ten faces, ionisation energies were on average 0.4 eV off in HSE06 and 0.8 in r²SCAN, and up to 1.1 and 1.7 too low (MgO), and seven faces' affinities 0.3 and 0.4 eV off on average, and up to 0.9 and 1.2; the surface energy is untested."}, "notes": ["The band edges given are the crystal's own.", "The surface stress is rough: in our test on one face of a metal, it went from 0.8 to 1.9 N/m with the mesh and the thickness.", "The cut leaves half of one plane on each side, and a face that ends in a whole plane can have very different values.", "The cut breaks 11.9 Ir–Ge (2.51 Å), 11.9 V–Ge (2.90 Å) and 11.9 V–Ir (2.51 Å) bonds per nm², for the two new faces together.", "The slab is bare and stoichiometric. A learned potential (PET-OMat) chose its cut and starting positions, from which r²SCAN relaxed it, with its middle held. A reconstruction may have been missed.", "The values leave out spin–orbit coupling.", "The remaining notes are on the crystal's structure and ground state.", "In an intermetallic compound, boride, carbide or silicide of a transition metal, the gap in r²SCAN can be too wide as well as too narrow."], "caution": "Some of these results are doubtful; see the notes after them.", "values": {"surface_energy_J_per_m2": 2.72, "ionisation_energy_eV": 4.74, "electron_affinity_eV": 4.19, "ionisation_energy_hse06_eV": 4.9, "electron_affinity_hse06_eV": 3.64, "work_function_eV": 4.31, "gap_at_face_eV": 0.0, "tensile_surface_stress_averaged_over_directions_N_per_m": 2.8, "outer_atoms_move_out_from_slab_middle_A": {"Ir": -0.3}}, "structure": {"cell": {"a": 5.797}, "sites": [["V", "4a", 0, 0, 0], ["Ir", "4c", 0.25, 0.25, 0.25], ["Ge", "4b", 0.5, 0.5, 0.5]], "relaxed_in": "r²SCAN", "starting_structure": "a calculated one from the Alexandria database", "slab": {"atoms": 42, "thickness_A": 20.3, "surface_cell": {"a": 5.8, "b": 5.8, "gamma": 90.0}}}, "ground_state": {"method": "r²SCAN", "program": "dft", "energy_above_hull_meV_per_atom": 0, "magnetic_order": "none"}, "notes_on_the_results": {"notes": ["The face has states of its own at the Fermi level. Moments or a larger reconstruction could open a gap and lower the energy.", "The band edges in HSE06 rest on its gap for the crystal, of 1.26 eV. In our tests on eight semiconductors of Ru or Ir, HSE06's gaps were 0.3 eV wider than measured on average, and r²SCAN's were the nearer in six.", "HSE06 was run on a mesh that is coarse for a slab with no gap, so its band edges are less sure.", "Another cut of this face gives 2.75 J/m², as the mean of its two sides."]}, "run_times": {"this_property": ["The learned potential PET-OMat, first guess at the structure, which DFT may not use (3 atoms): 7 s on 4 vCPUs (AMD EPYC).", "The learned potential PET-OMat, screening and relaxations of candidate slabs, 4 runs (at most 128 atoms): from 27 s (1 face) to 2.4 min (7 faces) on 16 vCPUs, summing to 4.3 min.", "r²SCAN single point, 15 runs: from 8 s (3 atoms, 539 k-points) to 73 s (3 atoms, 4,480 k-points) on 4 vCPUs, summing to 8.7 min.", "r²SCAN single point, 18 runs: from 18 s (15 atoms, 196 k-points, cell with vacuum) to 5.0 min (72 atoms, 56 k-points, cell with vacuum) on 16 vCPUs, summing to 26 min.", "r²SCAN relaxation in a fixed cell, 15 runs (cell with vacuum): from 13 s (15 atoms, 36 k-points, 5 steps) to 11 min (72 atoms, 30 k-points, 6 steps) on 16 vCPUs, summing to 25 min.", "HSE06 single point with band energies (3 atoms, 7×7×7 k-mesh, bands at 8 k-points): 11 s on 16 vCPUs (AMD EPYC).", "r²SCAN single point with band energies (3 atoms, 7×7×7 k-mesh, bands at 1 k-point): 4 s on 4 vCPUs (AMD EPYC).", "HSE06 single point, 5 runs (cell with vacuum): from 67 s (15 atoms, 25 k-points) to 9.5 min (54 atoms, 9 k-points) on 16 vCPUs, summing to 18 min.", "Together these used 20 vCPU-hours.", "These runs were for 6 cuts of its faces together."]}}